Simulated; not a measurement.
{"series": "HfCl3*, on the clean faces of conductors", "what_changes": "the face", "about": "These values are gathered from the members' own records, and the series may have further members that aren't given here. A pair of members is compared in the methods that have both. The methods disagree on it if two put it in opposite orders, each by more than any stated margin, and it's otherwise too close to tell if one is within that margin. Signs are counted likewise. A percentage is null where the mean size is within the margin. Agreement between methods doesn't show that they're right.", "quantities": [{"quantity": "the energy of HfCl3(g) → HfCl3*, in eV", "methods_and_checks": ["Plane-wave PAW DFT. rev-vdW-DF2 made the structures and vibrations, from starts that learned potentials proposed, and r²SCAN+rVV10, optB88-vdW and RPBE are single points on those structures. optB88-vdW is close kin to rev-vdW-DF2, so their agreement shows little, and RPBE has no dispersion, so it binds large fragments too weakly. A star marks what is adsorbed. Each fragment is alone in its cell on a clean face, where a film that grows is crowded and rough. Energies are electronic, with no zero-point energy unless they say so. Against 9 binding energies of H, O and small molecules on Ru, Rh and Ir, derived from measurements, the mean absolute error was 0.33 eV (29% of the mean size) in rev-vdW-DF2, 0.49 (43%) in r²SCAN+rVV10, 0.33 (29%) in optB88-vdW and 0.29 (25%) in RPBE. In rev-vdW-DF2, all of them were too strong. RPBE's error is mostly that of NH₃ and two alkanes, which it binds too weakly or not at all. In rev-vdW-DF2, 7 differences between them of over 0.2 eV (0.61 on average) were 25% off, and 100% had the right sign. So rev-vdW-DF2 missed our pass mark (0.2 eV and 25%, with differences under 50% off and 85% right in sign). Trends between faces are barely tested. No measured case had a halogen, a precursor or a large ligand, or was on Mo or a compound. In all 26 whole reactions that were checked against tabulated enthalpies (of metal halides, carbonyls and RuO₄), all four methods put the way from the gaseous precursor to the film too far uphill, by a mean 1.6 to 1.9 eV a molecule (47% to 57% of the mean size). Their spread doesn't show this error, and how it's shared among the steps is unknown."], "members": [{"member": "HfN(100)", "rev-vdW-DF2": -4.05, "r²SCAN+rVV10": -4.57, "optB88-vdW": -4.18, "RPBE": -2.55}, {"member": "HfSi(210)", "rev-vdW-DF2": -3.86, "r²SCAN+rVV10": -4.02, "optB88-vdW": -3.84, "RPBE": -2.64}], "agreement": {"margin": 0.05, "all methods but RPBE": {"on_each_member's_sign": {"agree": 2, "disagree": 0}, "on_each_pair's_order": {"agree": 1, "disagree": 0}}, "all methods": {"on_each_member's_sign": {"agree": 2, "disagree": 0}, "on_each_pair's_order": {"agree": 0, "disagree": 1}}, "r²SCAN+rVV10 against rev-vdW-DF2": {"on_each_member's_sign": {"agree": 2, "disagree": 0}, "on_each_pair's_order": {"agree": 1, "disagree": 0}, "mean_difference": -0.34, "mean_absolute_difference_as_percent_of_the_mean_size": 8.6, "mean_absolute_difference_in_changes_between_members_as_percent_of_their_mean_size": 189.5}, "optB88-vdW against rev-vdW-DF2": {"on_each_member's_sign": {"agree": 2, "disagree": 0}, "on_each_pair's_order": {"agree": 1, "disagree": 0}, "mean_difference": -0.055, "mean_absolute_difference_as_percent_of_the_mean_size": 1.9, "mean_absolute_difference_in_changes_between_members_as_percent_of_their_mean_size": 78.9}, "RPBE against rev-vdW-DF2": {"on_each_member's_sign": {"agree": 2, "disagree": 0}, "on_each_pair's_order": {"agree": 0, "disagree": 1}, "mean_difference": 1.36, "mean_absolute_difference_as_percent_of_the_mean_size": 34.4, "mean_absolute_difference_in_changes_between_members_as_percent_of_their_mean_size": 147.4}}}]}